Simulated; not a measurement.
{"material": "amorphous Cu₆₁Si₃₉", "nominal_atomic_percent": {"Cu": 61.0, "Si": 39.0}, "how_its_cells_were_made": "The learned potential PET-MAD-S 1.6 cooled 6 melts of about 100 atoms (starting temperature 1000 to 1100 K) at 11 to 12 K/ps, with its pressure corrected to DFT's, to 45% of their starting temperature, and then to 300 K in a few ps. VASP, in r²SCAN at one k-point, without spin, then relaxed each glass's atoms and volume at 0 K. So fast a quench leaves more disorder than a real glass has, and the composition may really crystallise or unmix.", "cell": "Number 1 of 6. One cell's values scatter about the glass's.", "atoms_in_the_cell": {"Cu": 60, "Si": 38}, "structure": {"method": "A learned potential's quench, relaxed in r²SCAN by VASP.", "cubic_cell_side_angstrom": 10.871, "positions_angstrom": {"Cu": [[4.54, 0.15, 1.46], [6.06, 6.01, 3.22], [3.08, 10.3, 5.97], [10.51, 2.5, 8.18], [0.45, 6.98, 10.5], [9.11, 6.96, 5.86], [10.59, 1.24, 1.88], [3.49, 2.92, 8.37], [1.47, 2.49, 9.75], [2.48, 4.61, 2.44], [1.26, 1.55, 3.89], [10.06, 5.3, 3.94], [10.68, 9.08, 9.27], [10.58, 9.93, 0.74], [1.92, 10.77, 10.32], [4.19, 7.56, 4.09], [6.83, 8.63, 5.54], [8.0, 10.84, 8.86], [1.58, 10.08, 7.9], [8.36, 2.1, 7.16], [7.58, 3.88, 0.16], [6.13, 8.78, 2.95], [9.65, 4.54, 6.44], [1.96, 2.12, 1.24], [5.9, 1.74, 3.26], [5.52, 5.16, 0.79], [5.98, 7.24, 8.04], [1.92, 6.53, 3.99], [8.44, 2.99, 4.82], [1.88, 1.53, 6.82], [1.04, 4.5, 0.39], [10.07, 0.08, 7.44], [1.38, 4.02, 7.19], [2.84, 6.38, 0.39], [9.38, 6.77, 1.89], [1.22, 6.63, 8.01], [7.03, 7.23, 1.11], [8.57, 4.31, 8.68], [7.4, 10.69, 4.06], [10.64, 7.75, 3.75], [2.1, 10.54, 2.03], [9.97, 2.98, 10.69], [8.76, 9.17, 2.3], [9.24, 9.36, 5.12], [8.62, 0.84, 0.41], [9.67, 0.86, 4.39], [9.6, 6.78, 8.43], [0.69, 10.38, 5.53], [5.43, 10.72, 5.69], [2.24, 7.94, 6.17], [5.67, 6.35, 5.66], [4.7, 5.34, 9.27], [3.49, 3.84, 0.19], [9.28, 5.62, 10.65], [6.13, 0.63, 10.48], [5.83, 9.76, 7.97], [1.27, 4.05, 4.73], [7.15, 3.83, 2.68], [5.85, 1.36, 8.09], [8.37, 8.77, 7.6]], "Si": [[3.84, 1.52, 5.16], [4.63, 7.18, 1.74], [3.47, 3.66, 6.09], [5.55, 3.6, 7.36], [6.95, 10.84, 1.78], [8.33, 1.79, 2.67], [3.9, 5.17, 4.33], [4.78, 3.8, 2.58], [9.29, 4.35, 1.83], [3.73, 1.51, 10.47], [2.01, 8.96, 3.97], [9.12, 8.14, 10.83], [3.56, 7.18, 8.26], [7.11, 8.58, 9.68], [0.41, 3.43, 2.55], [6.42, 2.02, 5.7], [2.17, 8.44, 9.62], [0.53, 6.18, 5.83], [3.62, 0.37, 8.31], [2.4, 4.93, 9.19], [3.23, 8.92, 0.75], [0.02, 10.09, 3.19], [0.84, 6.33, 1.92], [3.53, 1.69, 2.89], [7.71, 5.21, 4.75], [5.53, 3.16, 9.98], [5.57, 9.11, 0.48], [10.68, 8.49, 6.94], [7.72, 10.78, 6.41], [8.02, 7.43, 3.79], [10.51, 0.7, 9.82], [7.84, 2.19, 9.48], [4.15, 10.0, 3.65], [7.0, 6.01, 9.82], [7.17, 5.32, 7.17], [4.59, 8.4, 6.41], [10.7, 2.34, 5.84], [10.85, 4.73, 9.06]]}}, "density": {"method": "The volume that VASP's r²SCAN gave after the learned potential's quench.", "known_error": "Against 31 measured amorphous metals it was 3% high on average, and its root-mean-square error in a change was 9%.", "g_per_cm3": 6.31}, "resistivity": {"method": "Calculated by the Kubo–Greenwood formula, in r²SCAN without spin, by our plane-wave PAW DFT code, at 500 eV on a shifted 3×3×3 mesh. The formula's delta function is broadened to a half-width of 0.1 eV at 1/e of its height. The conductivity is averaged over the axes. The structure is VASP's relaxed one, with no thermal motion, so the temperature enters only by the Fermi function. Spin–orbit coupling, localisation beyond the cell, and a real sample's impurities, voids and surfaces are left out.", "known_error": "It narrowly missed our bar on 93 measured amorphous metals with under 40% of Mn, Fe and Co. It was about 10% low on average, and the root-mean-square error of the logarithm was 26% (32% among films), against 53% for one constant. By a split made afterwards, the 71 that are based on transition metals give 21% against 28%, with 83% of clearly different pairs in the right order, where our bar is 85%. All ten that measure over 300 µΩ cm came out at 0.4 to 0.7 of that. Only one of the 93 held nitrogen, and none was a boride or phosphide of an early transition metal.", "cautions": ["Some of these results are doubtful; see the notes after them."], "at_300_k_microohm_cm": 149.0, "at_other_broadenings_microohm_cm": {"0.05 eV": 201.0, "0.2 eV": 140.0, "0.4 eV": 139.0}, "notes_on_the_results": {"cautions": ["In this cell, the program found no broadening at which the conductivity is level at 300 K.", "Halving or doubling the broadening changes it by over a fifth, so it isn't converged.", "Among the checked alloys that were calculated at 100 to 200 µΩ cm, one constant did as well as this method (22%), so a small difference from another such alloy may not be real."]}}, "density_of_states": {"method": "Our sums over the same levels, in r²SCAN without spin, by our plane-wave PAW DFT code, each broadened by exp(−x²/s²) with s = 0.15 eV, and counting both spins.", "known_error": "It wasn't checked against measurements. A measured Sommerfeld coefficient is larger than the bare one, by the electrons' coupling to vibrations and spins.", "at_the_fermi_level_per_ev_and_atom": 0.24}, "run_times": ["r²SCAN ground state and Kubo–Greenwood sums in our DFT code (98 atoms): 196 s on 16 vCPUs (AMD EPYC)."]}